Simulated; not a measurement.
{"material": "amorphous Al₃₈Ge₃₇Ti₂₅ oxide", "family": "optical oxide films and glasses", "design": {"base": "Ge", "second": "Ti", "second_percent": 25, "third": "Al", "third_percent": 38, "fourth": null, "fourth_percent": 0}, "nominal_atomic_percent": {"Al": 13.52, "Ge": 13.17, "O": 64.41, "Ti": 8.9}, "method": "The learned potential PET-MAD-S 1.6 cooled 6 melts of about 101 atoms (starting temperature 3200 to 3600 K) at 70 to 79 K/ps, with its pressure corrected to DFT's, to 45% of their starting temperature, and then to 300 K in a few ps. r²SCAN+rVV10 then relaxed each glass's atoms and volume at 0 K. Springs kept the hot anions from pairing. So fast a quench leaves more disorder than a real glass has, and the composition may really crystallise or unmix. VASP then calculated the cells in r²SCAN+rVV10 at one k-point, without spin. A cell counts as relaxed if no force is over 0.15 eV/Å. A learned potential proposes how the ions follow a strain or a field, and directions in which it slides are pinned. That can leave one cell's modulus a fifth too high. The moduli are Voigt's averages, an upper bound. Neighbours are counted within 1.32 times the cation's usual distance to its three nearest anions, and their means are over the cations. The mean bond length averages each kind of bond's median. The formation energy is from the elements' crystals and molecules, whose runs had their own cutoff and k-meshes, with no correction. The electrons' responses are plain r²SCAN's. The spectrum is of independent electrons on a finer mesh, with the empty bands raised by HSE06's shift. Tauc's line is fitted where α is 30,000 to 200,000 per cm, and no gap is given where it ends well below the cells' lowest transitions. The index is at 633 nm, from ε∞ in a finite field, with that spectrum's dispersion.", "check_against_measurements": {"summary": "Against measurements on dense films and bulk glasses of oxides and oxynitrides, this method's mean error, and its root-mean-square error in a change, were: density 1% low and 5% (45 cases); Young's modulus 18% low and 21% (29 cases); index 1% high and 3% (34 cases); dielectric constant κ 3% low and 37% (76 cases); Tauc gap 13% low and 23% (31 cases, and 1 with no value). Over amorphous materials of all sorts, they were 1% high and 2% for 50 bond lengths, and 1% high and 13% for 53 coordination numbers. No formation energy or thermal conductivity was compared.", "properties": {"density": {"bar": "met", "least_change_taken_as_resolved": "12%"}, "Young's modulus": {"bar": "missed, with an error in a change of 21% (23% among films), against a bar of 11% and 64% for predicting no change", "least_change_taken_as_resolved": "26%"}, "refractive index": {"bar": "missed, with an error in a change of 4.1% among films, against a bar of 3.5% and 19% for predicting no change", "least_change_taken_as_resolved": "7%"}, "dielectric constant κ": {"bar": "missed, with an error in a change of 37% (45% among films), against a bar of 15% and 90% for predicting no change", "least_change_taken_as_resolved": "57%"}, "Tauc gap": {"bar": "missed, with an error in a change of 23%, against a bar of 9% and 39% for predicting no change", "least_change_taken_as_resolved": "26%"}, "mean bond length": {"bar": "missed, with an error in a change of 2.7% among films, against a bar of 2% and 22% for predicting no change", "least_change_taken_as_resolved": "4%"}, "mean coordination number": {"bar": "missed, with an error in a change of 13% (15% among films), against a bar of 10% and 69% for predicting no change", "least_change_taken_as_resolved": "17%"}}}, "density_g_per_cm3": {"mean": 3.838, "standard_error": 0.079, "cells": 6}, "youngs_modulus_gpa": {"mean": 105.307, "standard_error": 6.777, "cells": 6}, "refractive_index": {"mean": 1.856, "standard_error": 0.015, "cells": 4}, "static_dielectric_constant": {"mean": 10.578, "standard_error": 0.37, "cells": 4}, "tauc_gap_ev": {"mean": 4.354, "standard_error": 0.077, "cells": 4}, "mean_coordination": {"mean": 4.745, "standard_error": 0.057, "cells": 6}, "mean_bond_length_angstrom": {"mean": 1.836, "standard_error": 0.007, "cells": 6}, "formation_energy_ev_per_atom": {"mean": -2.634, "standard_error": 0.007, "cells": 6}, "reuss_lower_bound_on_youngs_modulus_gpa": 94.045, "neighbours": {"Al": {"O": {"number": 4.707, "median_distance_angstrom": 1.813}}, "Ge": {"O": {"number": 4.362, "median_distance_angstrom": 1.779}}, "O": {"Al": {"number": 0.987, "median_distance_angstrom": 1.813}, "Ge": {"number": 0.893, "median_distance_angstrom": 1.779}, "Ti": {"number": 0.742, "median_distance_angstrom": 1.937}}, "Ti": {"O": {"number": 5.37, "median_distance_angstrom": 1.937}}}, "spectrum": {"note": "Near and below the gap it includes the defect states that so fast a quench leaves.", "photon_energy_ev": [3.4, 3.9, 4.4, 4.9, 5.4, 5.9, 6.4, 6.9, 7.4], "epsilon_2": [0.0, 0.001, 0.054, 0.345, 1.086, 1.702, 2.297, 2.594, 2.679]}, "notes_on_the_results": {"remarks": ["HSE06's highest filled and lowest empty levels at Γ, which may be a defect's, lie 4.15, 3.82, 4.15, 4.38 eV apart in the cells. It puts the six levels on each side of the gap 1.29 eV further apart, on average, than r²SCAN does.", "Tauc's line is fitted to the cells' mean r²SCAN spectrum of independent electrons, raised by that much, where α is 30,000 to 200,000 cm⁻¹. α first reaches 10,000 cm⁻¹ at 4.55 eV and 100,000 cm⁻¹ at 5.25 eV.", "The cells' own indices are 1.879, 1.845, 1.882, 1.818, and those cells' mean density is 3.738 g/cm³."]}, "run_times": ["melt and quench on the learned potential PET-MAD-S 1.6 (with VASP's single points, to correct its pressure), 6 runs (96 to 104 atoms): 6,625 to 7,726 s each on 4 vCPUs (AMD EPYC).", "r²SCAN+rVV10 relaxation in VASP, 6 runs (96 to 104 atoms): 1,055 to 2,399 s each on 16 vCPUs (AMD EPYC, Intel Xeon).", "r²SCAN response to a field in VASP, 4 runs (101 to 104 atoms): 1,467 to 2,743 s each on 16 vCPUs (AMD EPYC, Intel Xeon).", "r²SCAN+rVV10 force constants in VASP, 4 runs (101 to 104 atoms): 936 to 1,376 s each on 16 vCPUs (AMD EPYC, Intel Xeon).", "r²SCAN+rVV10 elastic constants in VASP, 6 runs (96 to 104 atoms): 1,632 to 2,707 s each on 16 vCPUs (AMD EPYC, Intel Xeon).", "HSE06 levels in VASP, 4 runs (101 to 104 atoms): 251 to 418 s each on 16 vCPUs (AMD EPYC, Intel Xeon).", "r²SCAN optical spectrum in VASP, 4 runs (101 to 104 atoms): 808 to 1,142 s each on 16 vCPUs (AMD EPYC, Intel Xeon)."]}